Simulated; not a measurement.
{"formula": "LaMgPd2Ge2", "space_group": "P-3m1", "property": "surface energy and work function", "of": {"face": "(1 0 -1 0)", "terminations": ["half a plane of LaMg, with PdGe at 1.26 Å beneath it as cut", "half a plane of LaMg, with PdGe at 1.26 Å beneath it as cut"]}, "method": {"name": "r²SCAN on a slab", "program": "dft", "known_error": "In our r²SCAN tests, work functions were 0.2 eV too low on average and up to 0.7 (37 faces of 16 crystals), and five elements' mean surface energies within 21% of measurement; compounds' are untested."}, "notes": ["The surface stress is rough: in our test on one face of a metal, it went from 0.8 to 1.9 N/m with the mesh and the thickness.", "The cut leaves half of one plane on each side, and a face that ends in a whole plane can have very different values.", "The cut breaks 9.7 La–Ge (3.20 Å), 9.7 La–Pd (3.49 Å), 9.7 Mg–Ge (2.97 Å), 9.7 Mg–Pd (2.76 Å), 6.4 Pd–Ge (2.55 Å) and 3.2 La–Mg (3.56 Å) bonds per nm², for the two new faces together.", "The slab's two sides end in the same planes, but their atoms may lie differently, so its energy and stress are their means, and any pair of numbers has one for each.", "The slab is bare and stoichiometric. A learned potential (PET-OMat) chose its cut and starting positions, from which r²SCAN relaxed it, with its middle held. A reconstruction may have been missed, and no other thickness was tried."], "structure": {"cell": {"a": 4.353, "c": 7.126}, "sites": [["La", "1a", 0, 0, 0], ["Mg", "1b", 0, 0, 0.5], ["Pd", "2d", "1/3", "2/3", 0.3392], ["Ge", "2d", "1/3", "2/3", 0.7213]], "relaxed_in": "r²SCAN", "starting_structure": "a calculated one from the Alexandria database", "slab": {"atoms": 48, "thickness_A": 15.1, "surface_cell": {"a": 4.35, "b": 14.25, "gamma": 90.0}}}, "values": {"mean_surface_energy_J_per_m2": 1.38, "work_function_eV": [3.14, 3.05], "mean_tensile_surface_stress_averaged_over_directions_N_per_m": 0.7, "outer_atoms_move_out_from_slab_middle_A": [{"La": -0.32, "Mg": -0.13}, {"La": -0.28, "Mg": -0.19}]}, "ground_state": {"method": "r²SCAN", "program": "dft", "energy_above_hull_meV_per_atom": 13, "magnetic_order": "none"}, "notes_on_the_results": {"notes": ["Another cut of this face gives 1.33 J/m², as the mean of its two sides.", "Another cut of this face gives 1.41 J/m²."]}, "run_times": {"this_property": ["The learned potential PET-OMat, first guess at the structure, which DFT may not use (6 atoms): 8 s on 4 vCPUs (AMD EPYC).", "The learned potential PET-OMat, screening and relaxations of candidate slabs, 3 runs (at most 112 atoms): from 28 s (1 face) to 4.0 min (12 faces) on 16 vCPUs (AMD EPYC), summing to 5.2 min.", "r²SCAN relaxation in a fixed cell, 6 runs (cell with vacuum): from 9 s (12 atoms, 81 k-points, 4 steps) to 98 s (48 atoms, 27 k-points, 7 steps) on 16 vCPUs, summing to 5.3 min.", "r²SCAN single point, 8 runs: from 25 s (24 atoms, 104 k-points, cell with vacuum) to 92 s (48 atoms, 52 k-points, cell with vacuum) on 16 vCPUs (AMD EPYC), summing to 5.8 min.", "r²SCAN single point, 4 runs: from 32 s (6 atoms, 1,690 k-points) to 3.7 min (6 atoms, 1,872 k-points) on 4 vCPUs (Intel Xeon), summing to 7.5 min.", "Together these used 4.9 vCPU-hours.", "These runs were for 6 cuts of its faces together."]}}